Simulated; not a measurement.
{"formula": "BaHfF6", "space_group": "Cmme", "property": "Raman spectrum", "method": {"name": "harmonic modes at Γ, from force constants, Born charges and Raman tensors by perturbation theory in r²SCAN, with Placzek's formula for a powder's areas at 532 nm and 300 K, off resonance", "program": "The DFT code, with our own scripts for the modes, their symmetries and their areas", "known_error": "In our tests on 40 insulators, half of 110 measured Raman lines were met within 1.4%, and nine in ten within 7%; the line of largest area was the one that is measured strongest in 8 of 10 crystals (whose spectra we took from memory), and no efficiency was set against a measured one."}, "notes": ["Strongest means of largest area. Widths aren't calculated, and a narrow line may stand taller.", "A mode whose frequency is imaginary or zero has no Raman strength.", "Only a few kinds of bond are examined in naming a mode's motion, so it may also stretch others.", "A negative frequency is an imaginary one.", "The values leave out spin–orbit coupling.", "The remaining notes are on the crystal's structure and ground state.", "The gap of a halide in r²SCAN is typically 25 to 35% too narrow, by our tests.", "With spin–orbit coupling a gap in r²SCAN is usually too narrow, so it needn't be nearer the real one than the gap without."], "caution": "Some of these results are doubtful; see the notes after them.", "structure": {"cell": {"a": 7.578, "b": 11.487, "c": 5.459}, "sites": [["Ba", "4g", 0, 0.25, 0.4375], ["Hf", "4a", 0.25, 0, 0], ["F", "8m", 0, 0.0656, 0.1571], ["F", "16o", 0.1922, 0.1259, 0.7525]], "relaxed_in": "r²SCAN", "starting_structure": "a calculated one from the Materials Project"}, "values": {"lines_allowed_by_symmetry": 24, "strongest_line_cm-1": 565, "strongest_line_percent_of_area": 36, "strongest_line_efficiency_1e-9_per_cm_per_sr": 19, "total_efficiency_1e-9_per_cm_per_sr": 53, "lines": [{"frequency_cm-1": -8, "symmetry": "B3g", "area_percent_of_strongest": null, "kinetic_energy_and_motion": "F 95%"}, {"frequency_cm-1": 63, "symmetry": "B1g", "area_percent_of_strongest": "<1", "kinetic_energy_and_motion": "F 92%"}, {"frequency_cm-1": 91, "symmetry": "Ag", "area_percent_of_strongest": 7, "kinetic_energy_and_motion": "Ba 95%"}, {"frequency_cm-1": 94, "symmetry": "B3g", "area_percent_of_strongest": 3, "kinetic_energy_and_motion": "Ba 86%"}, {"frequency_cm-1": 100, "symmetry": "B2g", "area_percent_of_strongest": "<1", "kinetic_energy_and_motion": "Ba 51%, Hf 42%"}, {"frequency_cm-1": 122, "symmetry": "B1g", "area_percent_of_strongest": 4, "kinetic_energy_and_motion": "Hf 75%, F 25%"}, {"frequency_cm-1": 128, "symmetry": "Ag", "area_percent_of_strongest": 7, "kinetic_energy_and_motion": "F 95%"}, {"frequency_cm-1": 146, "symmetry": "B2g", "area_percent_of_strongest": 7, "kinetic_energy_and_motion": "F 40%, Ba 33%, Hf 27%"}, {"frequency_cm-1": 168, "symmetry": "B2g", "area_percent_of_strongest": 3, "kinetic_energy_and_motion": "F 84%"}, {"frequency_cm-1": 181, "symmetry": "B1g", "area_percent_of_strongest": 17, "kinetic_energy_and_motion": "F 98%"}, {"frequency_cm-1": 182, "symmetry": "B3g", "area_percent_of_strongest": 3, "kinetic_energy_and_motion": "Hf 63%, F 32%"}, {"frequency_cm-1": 203, "symmetry": "B3g", "area_percent_of_strongest": "<1", "kinetic_energy_and_motion": "F 92%"}, {"frequency_cm-1": 210, "symmetry": "B2g", "area_percent_of_strongest": 1, "kinetic_energy_and_motion": "F 84%"}, {"frequency_cm-1": 248, "symmetry": "Ag", "area_percent_of_strongest": 9, "kinetic_energy_and_motion": "F 100%"}, {"frequency_cm-1": 282, "symmetry": "B3g", "area_percent_of_strongest": 2, "kinetic_energy_and_motion": "F 80%, Hf 19%"}, {"frequency_cm-1": 284, "symmetry": "Ag", "area_percent_of_strongest": 22, "kinetic_energy_and_motion": "F 100%"}, {"frequency_cm-1": 359, "symmetry": "B1g", "area_percent_of_strongest": 23, "kinetic_energy_and_motion": "F 92%; stretches Hf–F"}, {"frequency_cm-1": 386, "symmetry": "B2g", "area_percent_of_strongest": 18, "kinetic_energy_and_motion": "F 97%; stretches Hf–F"}, {"frequency_cm-1": 425, "symmetry": "B1g", "area_percent_of_strongest": 7, "kinetic_energy_and_motion": "F 93%; stretches Hf–F"}, {"frequency_cm-1": 442, "symmetry": "B3g", "area_percent_of_strongest": 11, "kinetic_energy_and_motion": "F 97%; stretches Hf–F"}, {"frequency_cm-1": 462, "symmetry": "B2g", "area_percent_of_strongest": 5, "kinetic_energy_and_motion": "F 89%; stretches Hf–F"}, {"frequency_cm-1": 497, "symmetry": "B3g", "area_percent_of_strongest": 5, "kinetic_energy_and_motion": "F 99%; stretches Hf–F"}, {"frequency_cm-1": 500, "symmetry": "Ag", "area_percent_of_strongest": 24, "kinetic_energy_and_motion": "F 100%; stretches Hf–F"}, {"frequency_cm-1": 565, "symmetry": "Ag", "area_percent_of_strongest": 100, "kinetic_energy_and_motion": "F 100%; stretches Hf–F"}], "optical_modes_by_where_symmetry_allows_them": {"Raman": "6Ag + 5B1g + 6B2g + 7B3g", "infrared": "6B1u + 6B2u + 5B3u", "neither Raman nor infrared": "4Au"}, "mean_electronic_permittivity": 2.41}, "ground_state": {"method": "r²SCAN", "program": "dft", "energy_above_hull_meV_per_atom": 9, "magnetic_order": "none"}, "notes_on_the_results": {"notes": ["In the vibration at 565 cm⁻¹, with the largest move of an atom taken as 0.1 Å, the first-order changes of length include +0.04 to +0.10 Å for Hf–F (2.03 to 2.21 Å long, and changing most at 2.03) and −0.09 to −0.04 Å for Ba–F (2.61 to 2.92 Å long, and changing most at 2.67).", "For the three strongest lines, the sites with at least 15% of the kinetic energy are: F2 (78%) and F1 (22%) in the Ag line at 565 cm⁻¹; F1 (74%) and F2 (26%) in the Ag line at 500 cm⁻¹; F1 (53%) and F2 (38%) in the B1g line at 359 cm⁻¹. An element's sites are numbered in the structure's order.", "The lowest frequency is too near zero to tell whether the crystal would distort, since for such a vibration a real one under 29 cm⁻¹ can't be told from an imaginary one.", "Its harmonic spectrum, by frozen waves, leaves it unsettled whether any mode is imaginary. The lowest came out at 8i cm⁻¹ at Γ.", "The remaining notes are on the crystal's structure and ground state.", "The crystal lies 9 meV per atom above another structure of this formula, one built by analogy with a form of BaZrF₆, in space group P2_1/c."]}, "run_times": {"this_property": ["r²SCAN DFPT Γ-point phonons, permittivity and Born charges with their ground state (16 atoms, 48 k-points, further k-points of its own for the field's response): 31 s on 16 vCPUs (AMD EPYC).", "r²SCAN DFPT Raman tensors and χ⁽²⁾ with their ground state (16 atoms, 3×3×3 k-mesh, 36-point k-mesh for the density and further k-points of its own for the field's response): 49 s on 16 vCPUs (Intel Xeon).", "Together these used 21 vCPU-minutes."]}}